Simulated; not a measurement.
{"series": "Capture at the (+1/0) level of interstitial Ni, in several hosts", "what_changes": "the host", "about": "These values are gathered from the members' own records, and the series may have further members that aren't given here. A pair of members is compared in the methods that have both. The methods disagree on it if two put it in opposite orders, each by more than any stated margin, and it's otherwise too close to tell if one is within that margin. Signs are counted likewise. A percentage is null where the mean size is within the margin. Agreement between methods doesn't show that they're right.", "quantities": [{"quantity": "the level above the valence band, in eV", "methods_and_checks": ["DFT, in supercells of 120 to 224 sites, with the screened hybrid HSE06, r²SCAN with 1/ε∞ of exact exchange (DD-r²SCAN), the middle-range hybrid HISS and plain r²SCAN. Each has its own band edges and its own curves, along the line between the two charges' minima. A small v is a vacancy. HSE06's levels passed their lab check, missing 55 measured ones, mostly in Si, Ge and GaN, by 0.13 eV on average (10% of the gap), while HISS's and r²SCAN's failed it. HSE06's differences within a host missed by 0.14 eV, nearly their own mean size, its only three in oxides were about 0.4 eV too shallow, and no gate oxide or silicon nitride was checked."], "members": [{"member": "Ni_i in zinc-blende GaAs", "note": "Its own record has further notes. It's outside the gap in r²SCAN.", "HSE06": 0.69, "DD-r²SCAN": 0.39, "HISS": 1.0, "r²SCAN": -0.01}, {"member": "Ni_i in 4H-SiC", "note": "Its own record has further notes.", "HSE06": 0.7, "DD-r²SCAN": 0.82, "HISS": 1.07, "r²SCAN": 0.22}, {"member": "Ni_i in wurtzite GaN", "HSE06": 2.38, "DD-r²SCAN": 2.65, "HISS": 2.9, "r²SCAN": 1.47}, {"member": "Ni_i in monoclinic HfO₂", "note": "Its own record has further notes.", "HSE06": 4.56, "DD-r²SCAN": 5.29, "HISS": 5.46, "r²SCAN": 3.33}, {"member": "Ni_i in α-Al₂O₃", "note": "Its own record has further notes.", "HSE06": 6.22, "DD-r²SCAN": 7.91, "HISS": 7.13, "r²SCAN": 5.0}], "agreement": {"margin": 0.03, "all methods": {"on_each_member's_sign": {"agree": 4, "disagree": 0, "too_close_to_tell": 1}, "on_each_pair's_order": {"agree": 9, "disagree": 0, "too_close_to_tell": 1}}, "DD-r²SCAN against HSE06": {"on_each_member's_sign": {"agree": 5, "disagree": 0}, "on_each_pair's_order": {"agree": 9, "disagree": 0, "too_close_to_tell": 1}, "mean_difference": 0.502, "mean_absolute_difference_as_percent_of_the_mean_size": 21.4, "mean_absolute_difference_in_changes_between_members_as_percent_of_their_mean_size": 30.8}, "HISS against HSE06": {"on_each_member's_sign": {"agree": 5, "disagree": 0}, "on_each_pair's_order": {"agree": 9, "disagree": 0, "too_close_to_tell": 1}, "mean_difference": 0.602, "mean_absolute_difference_as_percent_of_the_mean_size": 20.7, "mean_absolute_difference_in_changes_between_members_as_percent_of_their_mean_size": 11.6}, "r²SCAN against HSE06": {"on_each_member's_sign": {"agree": 4, "disagree": 0, "too_close_to_tell": 1}, "on_each_pair's_order": {"agree": 9, "disagree": 0, "too_close_to_tell": 1}, "mean_difference": -0.908, "mean_absolute_difference_as_percent_of_the_mean_size": 31.2, "mean_absolute_difference_in_changes_between_members_as_percent_of_their_mean_size": 13.5}}}, {"quantity": "the mean of the two charges' relaxation energies, in eV"}, {"quantity": "the classical barrier to capturing an electron, in eV, where the level is in the gap and the curves give one under 2.5", "methods_and_checks": ["DFT, in supercells of 120 to 224 sites, with the screened hybrid HSE06, r²SCAN with 1/ε∞ of exact exchange (DD-r²SCAN), the middle-range hybrid HISS and plain r²SCAN. Each has its own band edges and its own curves, along the line between the two charges' minima. A small v is a vacancy. These missed their lab check: half of 16 in HSE06 were 0.12 to 2.3 eV where the measured activation energy is under 0.09, so a high one doesn't show that the real capture is slow."], "members": [{"member": "Ni_i in zinc-blende GaAs", "note": "Its own record has further notes. HSE06's is not found, as the level stops moving."}, {"member": "Ni_i in 4H-SiC", "note": "Its own record has further notes."}, {"member": "Ni_i in wurtzite GaN", "note": "HSE06's, DD-r²SCAN's and HISS's rest on an extended curve.", "HSE06": 0.0, "DD-r²SCAN": 0.05, "HISS": 0.06, "r²SCAN": 0.07}, {"member": "Ni_i in monoclinic HfO₂", "note": "Its own record has further notes."}, {"member": "Ni_i in α-Al₂O₃", "note": "Its own record has further notes. DD-r²SCAN's rests on an extended curve.", "HSE06": 0.01, "DD-r²SCAN": 0.01, "HISS": 0.02, "r²SCAN": 0.0}]}, {"quantity": "the classical barrier to capturing a hole, in eV, where the level is in the gap and the curves give one under 2.5", "methods_and_checks": ["DFT, in supercells of 120 to 224 sites, with the screened hybrid HSE06, r²SCAN with 1/ε∞ of exact exchange (DD-r²SCAN), the middle-range hybrid HISS and plain r²SCAN. Each has its own band edges and its own curves, along the line between the two charges' minima. A small v is a vacancy. These missed their lab check: half of 16 in HSE06 were 0.12 to 2.3 eV where the measured activation energy is under 0.09, so a high one doesn't show that the real capture is slow."], "members": [{"member": "Ni_i in zinc-blende GaAs", "note": "Its own record has further notes. HSE06's is not found, as the level stops moving."}, {"member": "Ni_i in 4H-SiC", "note": "Its own record has further notes. HSE06's, DD-r²SCAN's and HISS's rest on an extended curve.", "HSE06": 0.07, "r²SCAN": 0.0}, {"member": "Ni_i in wurtzite GaN", "note": "HSE06's, DD-r²SCAN's, HISS's and r²SCAN's rest on an extended curve."}, {"member": "Ni_i in monoclinic HfO₂", "note": "Its own record has further notes. HSE06's is not found, as the level stops moving."}, {"member": "Ni_i in α-Al₂O₃", "note": "Its own record has further notes. HSE06's is over 2.5."}]}]}